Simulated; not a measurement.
{"formula": "KTlCaBr6", "space_group": "P-31c", "property": "electric field gradients and quadrupole couplings", "method": {"name": "r²SCAN+rVV10", "program": "dft", "known_error": "In our tests on 74 crystals, 83 quadrupole couplings of various elements lay typically 10% from the measured ones, and within 25% four times in five, though small ones can be far off."}, "notes": ["The gradients are for atoms at rest. Vzz is the tensor's principal value of largest size. A coupling is the size of eQVzz/h, for the isotope's tabulated quadrupole moment Q (Stone, IAEA, INDC(NDS)-0833, 2021).", "Spin–orbit coupling is left out, which can move the gradients at and beside Tl. In our tests it moved some heavy elements' by next to nothing, and Bi's in Bi₂Se₃ by over half.", "We haven't compared a gradient at Tl with measurement, so the known error doesn't cover it.", "The remaining notes are on the crystal's structure and ground state.", "The gap of a halide in r²SCAN+rVV10 is typically 25 to 35% too narrow, by our tests."], "structure": {"cell": {"a": 7.284, "c": 13.709}, "sites": [["K", "2b", 0, 0, 0], ["Tl", "2c", "1/3", "2/3", 0.25], ["Ca", "2d", "2/3", "1/3", 0.25], ["Br", "12i", 0.0122, 0.3745, 0.1315]], "relaxed_in": "r²SCAN+rVV10", "starting_structure": "a calculated one from the Alexandria database"}, "values": {"sites": {"K": {"Vzz_1e21_V_per_m2": -0.127, "asymmetry": 0.0, "isotope": "39K", "quadrupole_coupling_size_MHz": 0.186, "highest_NQR_line_MHz": 0.093}, "Tl": {"Vzz_1e21_V_per_m2": -1.18, "asymmetry": 0.0}, "Ca": {"Vzz_1e21_V_per_m2": 0.29, "asymmetry": 0.0, "isotope": "43Ca", "quadrupole_coupling_size_MHz": 0.285, "highest_NQR_line_MHz": 0.061}, "Br": {"Vzz_1e21_V_per_m2": 26.3, "asymmetry": 0.42, "Vzz_axis": "towards a neighbouring Tl", "isotope": "79Br", "quadrupole_coupling_size_MHz": 197, "highest_NQR_line_MHz": 101}}}, "ground_state": {"method": "r²SCAN+rVV10", "program": "dft", "energy_above_hull_meV_per_atom": 24, "magnetic_order": "none"}, "notes_on_the_results": {"notes": ["By Löwdin's projections, Br's p orbital along the axis of Vzz holds 1.65 electrons, and the two across it 1.89 each on average. These counts move charge from anions to cations, so they compare only between sites with like neighbours, and to about 0.03 electron. In our tests such counts followed large changes of a gradient, but not always those of about 10%."]}, "run_times": {"this_property": ["r²SCAN+rVV10 single point with electric field gradients (18 atoms, 75 k-points): 14 s on 16 vCPUs (Intel Xeon).", "r²SCAN+rVV10 single point (18 atoms, 75 k-points): 14 s on 16 vCPUs (Intel Xeon).", "Together these used 7.5 vCPU-minutes."]}}